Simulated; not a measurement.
{"formula": "CaPt3P", "space_group": "P4/nmm", "property": "Raman spectrum", "method": {"name": "harmonic modes at Γ, from force constants by perturbation theory in r²SCAN", "program": "Our DFT code, with our own scripts for the modes and their symmetries", "known_error": "In our tests on 8 metals, half of 23 measured Raman lines were met within 2.1%, but three were 13 to 15% off."}, "notes": ["Only a few kinds of bond are examined in naming a mode's motion, so it may also stretch others.", "The lines' areas aren't calculated.", "The k-points can move a metal's low modes far: in our tests a denser mesh raised one by half in one metal, and made a large imaginary one real in another.", "The values leave out spin–orbit coupling."], "caution": "Some of these results are doubtful; see the notes after them.", "structure": {"origin_choice": 2, "cell": {"a": 5.693, "c": 5.431}, "sites": [["Ca", "2a", 0.75, 0.25, 0], ["Pt", "2c", 0.25, 0.25, 0.1369], ["Pt", "4e", 0, 0, 0.5], ["P", "2c", 0.25, 0.25, 0.7317]], "relaxed_in": "r²SCAN", "starting_structure": "a calculated one from the Materials Cloud three-dimensional crystals database, as copied in the data set Massive Atomic Diversity"}, "values": {"lines_allowed_by_symmetry": 6, "strongest_line_cm-1": null, "strongest_line_percent_of_area": null, "strongest_line_efficiency_1e-9_per_cm_per_sr": null, "total_efficiency_1e-9_per_cm_per_sr": null, "lines": [{"frequency_cm-1": 75, "symmetry": "Eg", "kinetic_energy_and_motion": "Pt 90%"}, {"frequency_cm-1": 120, "symmetry": "B1g", "kinetic_energy_and_motion": "Ca 100%"}, {"frequency_cm-1": 126, "symmetry": "A1g", "kinetic_energy_and_motion": "Pt 94%"}, {"frequency_cm-1": 198, "symmetry": "Eg", "kinetic_energy_and_motion": "Ca 87%"}, {"frequency_cm-1": 329, "symmetry": "Eg", "kinetic_energy_and_motion": "P 97%; stretches Pt–P"}, {"frequency_cm-1": 467, "symmetry": "A1g", "kinetic_energy_and_motion": "P 94%; stretches Pt–P"}], "optical_modes_by_where_symmetry_allows_them": {"Raman": "2A1g + B1g + 3Eg", "infrared": "4A2u + 5Eu", "neither Raman nor infrared": "A1u + 2B1u + B2u"}}, "ground_state": {"method": "r²SCAN", "program": "our DFT code", "energy_above_hull_meV_per_atom": 0, "magnetic_order": "none"}, "notes_on_the_results": {"notes": ["In r²SCAN the crystal has no gap, so any laser would be in resonance.", "A separate calculation of its harmonic spectrum, by frozen waves, found no imaginary mode at its own wavevectors.", "The remaining notes are on the crystal's structure and ground state.", "An estimate puts this formula's other structure higher. It rests on a stored DFT result in VASP's r²SCAN, shifted by a fit to the scale of our DFT code's r²SCAN. Only the shift depends on a structure that a learned potential relaxed."]}, "run_times": {"this_property": ["Our DFT code, r²SCAN DFPT Γ-point phonons with their ground state (10 atoms, 490 k-points): 13 min on 16 vCPUs (AMD EPYC)."]}}